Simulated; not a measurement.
{"formula": "Bi2Ge3O9", "space_group": "P6_3/m", "property": "elastic stiffness", "method": {"name": "r²SCAN, from the stresses under strains of about 1% with the atoms relaxed, at 0 K", "program": "dft", "known_error": "In our tests of r²SCAN on semiconductors and insulators without moments, the bulk modulus was typically 6% from the measured one (167 crystals), and the shear modulus 4%, mostly too high (57)."}, "notes": ["The constants are the independent ones, in Voigt's notation, with x along a and y in the plane of a and b.", "The first three moduli are a polycrystal's, as Hill's means of Reuss's and Voigt's bounds, and they give the sound speeds and the Debye temperature. The hydrostatic bulk modulus is a single crystal's, in the limit of zero pressure. The minimum conductivity is Cahill's estimate of what vibrations alone would carry in the same solid fully disordered, at high temperature, and isn't the crystal's.", "An elastically stable crystal can still have unstable vibrations.", "The values leave out spin–orbit coupling.", "The remaining notes are on the crystal's structure and ground state.", "With spin–orbit coupling a gap in r²SCAN is usually too narrow, so it needn't be nearer the real one than the gap without."], "structure": {"cell": {"a": 7.002, "c": 9.903}, "sites": [["Bi", "4f", "1/3", "2/3", 0.0265], ["Ge", "6h", 0.2915, 0.0746, 0.25], ["O", "6h", 0.0663, 0.7999, 0.25], ["O", "12i", 0.0787, 0.6507, 0.603]], "relaxed_in": "r²SCAN", "starting_structure": "a measured one from the Crystallography Open Database"}, "values": {"bulk_modulus_GPa": 50.0, "shear_modulus_GPa": 35.0, "young_modulus_GPa": 85.0, "poisson_ratio": 0.22, "elastically_stable": true, "elastic_constants_GPa": {"C11": 110, "C12": 16.5, "C13": 30.6, "C33": 77.4, "C44": 30.2}, "density_g_per_cm3": 6.16, "hydrostatic_bulk_modulus_GPa": 49.7, "bulk_modulus_bounds_GPa": [49.7, 50.2], "shear_modulus_bounds_GPa": [33.9, 36.0], "universal_anisotropy_index": 0.32, "bulk_over_shear_modulus": 1.43, "young_moduli_along_x_y_z_GPa": [97.4, 97.4, 62.6], "linear_compressibilities_along_x_y_z_per_TPa": [5.93, 5.93, 8.23], "longitudinal_sound_speed_km_per_s": 3.96, "transverse_sound_speed_km_per_s": 2.38, "mean_sound_speed_km_per_s": 2.63, "debye_temperature_K": 318, "minimum_lattice_thermal_conductivity_W_per_m_K": 0.8}, "ground_state": {"method": "r²SCAN", "program": "dft", "energy_above_hull_meV_per_atom": 21, "magnetic_order": "none"}, "notes_on_the_results": {"notes": ["The remaining notes are on the crystal's structure and ground state.", "Without spin–orbit coupling, a wide gap in r²SCAN of an oxide of Bi is typically within about 10% of the measured edge of absorption."]}, "run_times": {"this_property": ["r²SCAN relaxation in a fixed cell for the elastic constants, 5 runs (28 atoms, 48 k-points): from 6 s (1 step) to 1.8 min (6 steps) on 16 vCPUs, summing to 3.3 min."]}}